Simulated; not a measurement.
{"formula": "CaGa6Al2", "space_group": "Immm", "property": "optical response and colour of a metal", "method": {"name": "r²SCAN", "program": "dft", "known_error": "In our tests on 21 metals, its reflectance near 633 nm missed the measured one by 4 percentage points in the median, but by 19 to 28 in copper, TiN and AuAl₂, and in an earlier test by 38 in VN."}, "notes": ["The spectrum is that of independent particles, without local fields or spin–orbit coupling. The free electrons' damping isn't calculated, but taken as 0.1 eV. The transitions between bands are smeared by 0.1 eV, and their lifetimes, which would smooth peaks and dips, are left out.", "A reflectance is a flat surface's at normal incidence, and the colour is that of its mirror reflection in daylight. They and ε are means over polarisations. The film is free-standing and has that mean ε, and the sunlight is AM1.5G. The sphere is far smaller than the wavelength, and a value for a range is a mean over photon energy. The dip is the lowest clear local minimum from 390 to 750 nm, and its place is only rough.", "The lowest plasmon is taken as the first energy at which ε₁ rises through zero with an ε₂ under 2, or under 5 if that zero is sharp. The strongest peak of energy loss can lie far higher. Over 8 eV ε₁ often grazes zero, so the plasmon can be many eV wide, and another zero could have counted. Its energy hasn't been tested against measurement."], "values": {"unscreened_plasma_energy_of_free_electrons_eV": 5.53, "least_unscreened_plasma_energy_over_polarisations_eV": 4.7, "polarisation_of_plasmon_and_onset": "along c", "lowest_plasmon_eV": 13.64, "interband_onset_eV": null, "reflectance_percent": {"450 nm": 73, "550 nm": 70, "633 nm": 67, "650 nm": 66}, "permittivity_at_633_nm": {"ε1": -7.5, "ε2": 40}, "dip_in_reflectance": {"wavelength_nm": 720, "reflectance_percent": 65}, "interband_ε2": {"0.5 eV": 52, "0.75 eV": 51, "1 eV": 58, "1.25 eV": 50, "1.5 eV": 46, "2 eV": 40, "3 eV": 18, "5 eV": 4.1}, "plasmonic_quality_−ε1/ε2_at_633_nm": 0.19, "colour_CIELAB": {"L*": 87, "a*": -1, "b*": -3, "C*": 3}, "sunlight_absorbed_by_an_opaque_piece_percent": 30, "daylight_through_a_10_nm_film_percent": 10, "width_of_hyperbolic_range_eV": 0.0, "absorption_of_a_small_sphere_in_water_um2_per_um3": {"400 to 700 nm": 7.2, "700 to 1350 nm": 3.3}, "mean_interband_ε2_from_800_to_2500_nm": 51}, "structure": {"cell": {"a": 4.025, "b": 7.224, "c": 12.076}, "sites": [["Ca", "2a", 0, 0, 0], ["Ga", "4h", 0, 0.1794, 0.5], ["Ga", "8l", 0, 0.3161, 0.3037], ["Al", "4j", 0.5, 0, 0.3866]], "relaxed_in": "r²SCAN", "starting_structure": "a calculated one from the Alexandria database"}, "ground_state": {"method": "r²SCAN", "program": "dft", "energy_above_hull_meV_per_atom": 105, "magnetic_order": "none"}, "notes_on_the_results": {"notes": ["The free electrons' plasma energy is 5.53 eV (5.5 along a, 4.7 along b and 6.3 along c). The plasmon is given for light polarised along c, where the crystal conducts best. That polarisation's ε₁ first rises through zero at 0.76 eV, but with an ε₂ of 90 that is too damped to count as a plasmon. The lowest zero that is sharp, or has little loss, is the plasmon at 13.64 eV.", "Up to 8 eV, the mean ε₂ of the transitions between bands has a local peak of 58 at 1.0 eV. For light polarised along c, the ε₂ of the transitions between bands is already over 1 at 0.3 eV, the lowest energy that is looked at, so no onset is given. A clear window, in which it stays under 1 just above the plasmon, is looked for only where the plasmon lies under 5 eV.", "At 633 nm, by axis, ε is 10 + 28i along a, −4.5 + 50i along b and −28 + 42i along c. Depending on the polarisation, it reflects 55% along a, 69% along b and 77% along c, a contrast of 22 points.", "The absorption of a small sphere of it in water has no strong, clear peak between 0.5 and 5 eV, but rises to 52 μm² per μm³ by 5 eV. The sphere's plasmon needs ε₁ near −3.5 and a small ε₂.", "From 0.76 eV to 2.50 eV, ε₁ is negative for one polarisation and positive for another. But to count as hyperbolic it has to be larger in size than ε₂ in both, and no such range is 0.05 eV wide. Within that stretch it comes nearest at 1.88 eV, where ε is 9.8 + 25i along a, −0.49 + 50i along b and −29 + 43i along c."]}, "run_times": {"this_property": ["r²SCAN single point with independent-particle optics (9 atoms, 324 k-points, 162-point k-mesh for the optics, 105 bands, k·p interpolation between the k-points): 3.2 min on 4 vCPUs (Intel Xeon)."]}}